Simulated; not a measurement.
{"formula": "Na3RuO4", "space_group": "C2/m", "property": "relaxed structure and formation energy", "method": {"name": "r²SCAN", "program": "dft", "known_error": "On oxides and halides in our tests, it missed measured formation enthalpies by 0.07 eV per atom and volumes by 1% on average. Its competing phases and elements may have used any of our builds. Put on one zero, their energies agreed within 0.13 meV per atom in nine of ten, but about one magnetic run in fifty ended in another state."}, "notes": ["A learned potential took the relaxation's first steps, and DFT finished it. No distortion of lower symmetry was looked for, except any that an order of spins or orbitals brings, so the crystal may be unstable against one.", "The hull is built from a list of measured and predicted phases of these elements, in the same method. Most of those were relaxed by a learned potential and then loosely by DFT, which in a few left the potential's cell as it was.", "In our tests the cohesive energies of 22 transition metals missed by 0.4 eV per atom on average, and a compound carries its elements' errors in proportion.", "A label such as Na1 counts that element's sites, in the structure's order.", "The formation energy is relative to bcc Na, hcp Ru and O₂ molecules.", "Its gap is called direct or indirect in the zone of the magnetic cell, which is twice as large as the crystal's primitive cell and folds its bands.", "The calculation leaves out spin–orbit coupling, which is strong on Ru, and can change or remove the moments, and with them the order and any gap.", "r²SCAN can choose the wrong magnetic order, or give one to a crystal that really has none."], "caution": "Some of these results are doubtful; see the notes after them.", "structure": {"cell": {"a": 10.983, "b": 12.753, "c": 5.664, "beta": 109.78}, "sites": [["Na", "2a", 0, 0, 0], ["Na", "2b", 0, 0.5, 0], ["Na", "4f", 0.25, 0.25, 0.5], ["Na", "4g", 0, 0.242, 0], ["Na", "4h", 0, 0.1242, 0.5], ["Na", "8j", 0.2454, 0.3748, 0.0179], ["Ru", "4h", 0, 0.3724, 0.5], ["Ru", "4i", 0.245, 0, 0.4754], ["O", "4i", 0.155, 0, 0.7027], ["O", "4i", 0.3876, 0, 0.2995], ["O", "8j", 0.1021, 0.2728, 0.7234], ["O", "8j", 0.1216, 0.3887, 0.3117], ["O", "8j", 0.1456, 0.1075, 0.2689]], "relaxed_in": "r²SCAN", "before_relaxation": {"source": "a calculated one from the Materials Project", "space_group": "C2/m", "cell": {"a": 10.945, "b": 12.732, "c": 5.65, "beta": 109.73}, "sites": [["Na", "2a", 0, 0, 0], ["Na", "2b", 0, 0.5, 0], ["Na", "4f", 0.25, 0.25, 0.5], ["Na", "4g", 0, 0.2419, 0], ["Na", "4h", 0, 0.1243, 0.5], ["Na", "8j", 0.2453, 0.3747, 0.0189], ["Ru", "4h", 0, 0.3725, 0.5], ["Ru", "4i", 0.2453, 0, 0.475], ["O", "4i", 0.1536, 0, 0.7014], ["O", "4i", 0.3878, 0, 0.2949], ["O", "8j", 0.1031, 0.2726, 0.723], ["O", "8j", 0.1219, 0.3877, 0.3088], ["O", "8j", 0.1456, 0.108, 0.2676]]}}, "values": {"formation_energy_eV_per_atom": -1.598, "energy_above_hull_meV_per_atom": 0, "cohesive_energy_eV_per_atom": 4.21, "band_gap_eV": 1.3, "gap_is_direct": false, "least_direct_gap_eV": 1.33, "density_g_per_cm3": 4.17, "volume_Å3_per_atom": 11.66, "magnetic_order": "antiferromagnetic", "kind_of_order_is_decided_in_this_method": true, "net_moment_μB_per_formula_unit": 0.0, "dimensions_of_bonding": 3, "is_polar": false, "nearest_neighbours_Å": {"Ru–O": 1.87, "Na–O": 2.25}, "neighbours": {"Na1": "6 O (4 at 2.26 and 2 at 2.77 Å) [NaO₆ octahedron, uneven bonds, angles 75 to 105°]", "Na2 and Na3": "6 O at 2.29 to 2.41 Å [NaO₆ octahedron, angles 74 to 106°]", "Na4": "6 O (2 at 2.25, 2 at 2.48 and 2 at 2.61 Å) [NaO₆ octahedron, uneven bonds, angles 70 to 100°]", "Na5": "6 O (2 at 2.32, 2 at 2.34 and 2 at 2.39 Å) [NaO₆ octahedron, angles 72 to 101°]", "Na6": "6 O at 2.25 to 2.61 Å [NaO₆ octahedron, uneven bonds, angles 74 to 100°]", "Ru1 and Ru2": "6 O at 1.87 to 2.12 Å [RuO₆ octahedron, uneven bonds, angles 78 to 96°]", "O1": "1 Ru at 1.87 Å and 5 Na (2 at 2.25, 2 at 2.32 and 1 at 2.77 Å)", "O2": "3 Ru at 2.12 Å and 3 Na (1 at 2.41 and 2 at 2.48 Å)", "O3 and O5": "1 Ru at 1.87 to 1.89 Å and 5 Na at 2.25 to 2.61 Å", "O4": "2 Ru at 1.98 and 2.10 Å and 4 Na at 2.29 to 2.61 Å"}, "shortest_distances_of_other_pairs_Å": {"Na–Na": 3.09, "Na–Ru": 3.1, "Ru–Ru": 3.2}, "lowest_mixture_of_other_formulas": [{"formula": "Na4RuO5", "space_group": "P-1", "share_of_atoms": 0.625, "formation_energy_eV_per_atom": -1.529, "structure_is_from": "OQMD"}, {"formula": "Na2RuO3", "space_group": "C2/c", "share_of_atoms": 0.375, "formation_energy_eV_per_atom": -1.533, "structure_is_from": "the Materials Project"}], "energy_above_that_mixture_meV_per_atom": -67}, "notes_on_the_results": {"notes": ["Through its 6 O, each Na shares edges with 6 to 10 Na and 2 to 6 Ru, and corners with 2 to 6 Na (Na–O–Na 158 to 165°) and 0 to 4 Ru. Through its 6 O, Ru1 shares edges with 9 Na and 3 Ru, and corners with 6 Na. Through its 6 O, Ru2 shares edges with 10 Na and 2 Ru, and corners with 6 Na.", "Another structure of this formula, one built by analogy with a form of Na₃FeO₄, in space group P2/c, is level with the crystal, and has nearly the same volume.", "The relaxed crystal is itself among the listed phases, one from the Materials Project, and the Materials Project or the COD lists a sample in its space group.", "Without a U, the gap in r²SCAN of a compound with moments on an open d shell can be several times too narrow."]}, "run_times": {"relaxation_and_ground_state": ["The learned potential PET-MAD, first guess at the structure, which DFT may not use (32 atoms): 12 s on 4 vCPUs (AMD EPYC).", "r²SCAN single point, 29 runs (spin-polarised): from 9 s (32 atoms, 36 k-points, light settings) to 58 s (64 atoms, 54 k-points) on 16 vCPUs (AMD EPYC), summing to 9.2 min.", "r²SCAN single point (32 atoms, 36 k-points, light settings): 14 s on 4 vCPUs (AMD EPYC).", "r²SCAN relaxation, 3 runs (spin-polarised, 6 steps): from 30 s (64 atoms, 16 k-points) to 2.7 min (32 atoms, 60 k-points) on 16 vCPUs (AMD EPYC), summing to 3.8 min.", "r²SCAN single point with band energies, 2 runs (64 atoms, 54 k-points, spin-polarised): 2.1 min (bands at 54 k-points) and 2.2 min (bands at 53 k-points) on 16 vCPUs (AMD EPYC).", "Together these used 4.6 vCPU-hours."]}}